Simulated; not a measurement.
{"formula": "ZnVF6", "space_group": "C2/m", "property": "band gap", "method": {"name": "HSE06, without phonons or spin–orbit coupling", "program": "dft", "known_error": "In our tests on 44 magnetic insulators of 3d metals, HSE06 missed the measured gap, mostly an edge of absorption, by 0.7 eV on average, and was usually too wide."}, "notes": ["The least direct gap is taken within one spin.", "HSE06's band edges were sought on its k-mesh, at points where the ground state's bands lie at or near their edges, and where its own levels pointed to a narrower gap. So a place that symmetry doesn't fix is usually taken from those bands, and is only rough.", "Excitations within a partly filled d shell can absorb light far below this gap.", "Coordinates of k are in the reciprocal axes of the conventional cell.", "The remaining notes are on the crystal's structure and ground state.", "r²SCAN+U can choose the wrong magnetic order, or give one to a crystal that really has none.", "A U can give moments to a compound with one d electron that really has none, as it does the metal SrVO₃, and VO₂, whose ions really pair."], "caution": "The crystal's structure or ground state is in some doubt; see the notes after the results.", "values": {"band_gap_eV": 3.34, "gap_type": "indirect, but nearly direct", "valence_top_at": "near k = (0.79, 0.38, −0.5)", "conduction_bottom_at": "zone-boundary point k = (1, 0, −0.5)", "least_direct_gap_eV": 3.35, "least_direct_gap_at": "near k = (0.71, 0.29, −0.43)", "sizes_of_the_largest_moments_within_atomic_spheres_μB": {"V": 0.78}}, "structure": {"cell": {"a": 8.975, "b": 5.497, "c": 5.164, "beta": 124.89}, "sites": [["Zn", "2a", 0, 0, 0], ["V", "2d", 0, 0.5, 0.5], ["F", "4i", 0.2592, 0, 0.1456], ["F", "8j", 0.0549, 0.2604, 0.3198]], "relaxed_in": "r²SCAN+U (U = 1 eV on V)", "starting_structure": "a calculated one from the Alexandria database"}, "ground_state": {"method": "r²SCAN+U", "program": "dft", "energy_above_hull_meV_per_atom": 5, "band_gap_eV": 1.42, "magnetic_order": "ferromagnetic", "kind_of_order_is_decided_in_this_method": false}, "notes_on_the_results": {"notes": ["Both edges belong to the majority spin.", "The remaining notes are on the crystal's structure and ground state.", "The crystal lies 5 meV per atom above another structure of this formula, one from the Materials Project in space group P-1.", "The magnetic order is undecided, since the lowest states are too close to rank with confidence."]}, "run_times": {"this_property": ["HSE06 single point with band energies (8 atoms, 4×4×4 k-mesh, bands at 2 k-points, spin-polarised): 25 s on 16 vCPUs (AMD EPYC)."]}}